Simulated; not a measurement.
{"material": "amorphous Al₀.₆Sc₀.₄O₁.₅ on 4H-SiC", "family": "amorphous insulators on GaN and silicon carbide", "design": {"channel": "4H-SiC", "host": "Al", "guest": "Sc", "share": 0.4, "nitrogen": 0}, "what": "one cell of amorphous Al₀.₆Sc₀.₄O₁.₅", "formula": "Al29Sc19O72", "method": "Quenched from the melt with the learned potential PET-MAD, which also gave the vibrations, and relaxed with its cell in r²SCAN (our DFT code). The gap with vibrations is from one snapshot, so its difference from the gap at rest is noisy. A gap is at Γ. It passes over one filled level for every 20 anions, and up to as many empty ones that are spread over fewer than ten atoms. The number of empty levels that are passed over is 1 in r²SCAN, 0 in HSE06, and in dielectric-dependent PBE0 0 at rest and 0 in the snapshot. So those four gaps may not all end on the same level. With no empty level passed over in each, and the same filled ones, the gaps would be 4.62, 5.82, 7.13 and 6.73 eV. Our DFT code is version 0.2.0, and VASP is version 6.6.1, in our patched build r10. PET-MAD gives forces in two ways, as the gradient of its energy and by a quicker direct prediction, which needn't agree with it. This cell was quenched with the gradient, and the glasses in the method's own check against measurements with the direct forces. The optical permittivity is from r²SCAN in VASP.", "check_against_measurements": {"summary": "Barriers for holes were compared with 18 photoemission values from three groups, mostly of simple oxides on GaN. A change of insulator within one group's values was 0.63 eV off, against 1.03 eV for predicting no change, but among the metal oxides alone it was hardly better than predicting no change. Barriers for electrons failed the same check (1.6 eV off, no better than no change), and oxynitrides, the interface's own dipole and the other properties are unchecked.", "properties": {"barrier for holes": {"bar": "missed, with an error in a change of 0.63 eV, where 0.5 was allowed and predicting no change gives 1.03", "least_change_taken_as_resolved": "0.65 eV"}}, "failed": {"barrier for electrons": "an error in a change of 1.63 eV, against a bar of 0.50 and 1.60 for predicting no change"}}, "known_limit": "Against 12 measured cases on GaN and SiC, ten of this method's conduction edges were within about 0.8 eV, as often high as low. MgO's was about 3 eV too low, and that of an oxide of Al and Ti 1.5 eV too high. So a change in the barrier for electrons between insulators was no better than predicting none.", "caveats": ["By our own rule, a cell is partly crystallised if its cations' strongest Bragg peak is over half a perfect crystal's. Glassy ones have 0.15 to 0.4 of it, and some lie between.", "The hybrid's gaps of these glasses can miss those of real films by about 2 eV either way. Silica's is 9.9 eV against a measured 8.9 (Afanas'ev and Stesmans, 2000), and MgO's barriers on GaN are 2.3 eV for holes and 0.1 for electrons, against a measured 1.2 and 2.8 (Supardan and colleagues, 2019)."], "quench_ps": 14.1, "partly_crystallised": false, "density_g_cm3": 3.203, "optical_permittivity_zz": 3.247, "gap_ev": {"r2scan": 4.692, "hse06": 5.816, "dielectric_dependent_pbe0": 7.13, "dielectric_dependent_pbe0_with_vibrations": 6.726}, "cations": {"Al": {"anions_around": 4.276, "median_bond_angstrom": 1.789}, "Sc": {"anions_around": 6.053, "median_bond_angstrom": 2.127}}, "largest_force_left_ev_angstrom": 0.026, "structure_from_learned_potential": {"lattice_angstrom": [[11.337, 0.0, 0.0], [0.0, 11.337, 0.0], [0.0, 0.0, 11.337]], "sites_fractional": [["O", 0.5771, 0.1725, 0.1071], ["O", 0.4619, 0.6179, 0.878], ["O", 0.8882, 0.6617, 0.1873], ["O", 0.1128, 0.3057, 0.9854], ["O", 0.2076, 0.5456, 0.0325], ["O", 0.3693, 0.7134, 0.0636], ["O", 0.5852, 0.8332, 0.0551], ["Sc", 0.1606, 0.9127, 0.1801], ["Sc", 0.6517, 0.2247, 0.6627], ["O", 0.8041, 0.5825, 0.8386], ["O", 0.6925, 0.2714, 0.2929], ["O", 0.72, 0.3294, 0.5243], ["O", 0.3351, 0.3195, 0.4587], ["O", 0.063, 0.4927, 0.8296], ["Al", 0.1986, 0.7438, 0.6781], ["O", 0.3548, 0.7503, 0.6509], ["Al", 0.5744, 0.9763, 0.5138], ["Al", 0.6786, 0.8097, 0.6585], ["Sc", 0.1278, 0.058, 0.7274], ["Sc", 0.3844, 0.9244, 0.6838], ["O", 0.8109, 0.0628, 0.3694], ["Sc", 0.2024, 0.4357, 0.3351], ["Sc", 0.0793, 0.8836, 0.9038], ["Al", 0.8885, 0.9799, 0.6677], ["Sc", 0.7313, 0.4159, 0.8878], ["Sc", 0.6492, 0.5046, 0.5789], ["Al", 0.8342, 0.9586, 0.08], ["O", 0.8223, 0.7909, 0.0163], ["O", 0.4221, 0.6995, 0.4299], ["Al", 0.1569, 0.4079, 0.0877], ["Al", 0.3338, 0.415, 0.5788], ["Al", 0.1226, 0.97, 0.4778], ["O", 0.4171, 0.8802, 0.8632], ["O", 0.0584, 0.4582, 0.1942], ["Sc", 0.7093, 0.7303, 0.1582], ["Sc", 0.9627, 0.1202, 0.2947], ["Al", 0.4519, 0.8304, 0.1492], ["O", 0.5663, 0.9289, 0.6665], ["O", 0.0761, 0.6548, 0.6414], ["O", 0.7338, 0.3293, 0.0427], ["Sc", 0.3214, 0.0203, 0.9441], ["O", 0.258, 0.3408, 0.1841], ["Al", 0.13, 0.6023, 0.9078], ["O", 0.6672, 0.8702, 0.4575], ["O", 0.2127, 0.0953, 0.5232], ["Al", 0.247, 0.653, 0.1489], ["O", 0.7737, 0.8886, 0.209], ["O", 0.8189, 0.5454, 0.577], ["O", 0.8499, 0.1157, 0.1475], ["Sc", 0.3749, 0.1516, 0.4735], ["Al", 0.4744, 0.593, 0.3145], ["O", 0.6052, 0.6794, 0.6149], ["Al", 0.7466, 0.197, 0.4263], ["Al", 0.3644, 0.735, 0.9036], ["O", 0.1014, 0.2273, 0.7015], ["O", 0.417, 0.9575, 0.4928], ["O", 0.8233, 0.848, 0.643], ["O", 0.5264, 0.4036, 0.9514], ["Sc", 0.5143, 0.5589, 0.0511], ["O", 0.7508, 0.0131, 0.9557], ["O", 0.0307, 0.7125, 0.9491], ["Al", 0.7107, 0.951, 0.3336], ["Al", 0.3414, 0.8337, 0.4137], ["O", 0.0748, 0.9848, 0.3316], ["O", 0.6761, 0.6073, 0.0241], ["O", 0.0239, 0.539, 0.3953], ["O", 0.1217, 0.1205, 0.1505], ["Al", 0.5606, 0.2504, 0.9704], ["Al", 0.4822, 0.0833, 0.1981], ["O", 0.62, 0.4103, 0.7318], ["O", 0.3262, 0.8498, 0.2587], ["O", 0.3103, 0.0719, 0.7543], ["O", 0.0093, 0.0272, 0.5727], ["O", 0.3148, 0.5684, 0.2626], ["Sc", 0.4647, 0.4682, 0.7934], ["O", 0.0211, 0.411, 0.5834], ["O", 0.9347, 0.1841, 0.9221], ["Al", 0.3801, 0.2098, 0.7613], ["O", 0.2323, 0.5092, 0.5081], ["Sc", 0.0225, 0.3209, 0.8246], ["O", 0.205, 0.8397, 0.4925], ["O", 0.5706, 0.0067, 0.2945], ["Sc", 0.8769, 0.418, 0.473], ["O", 0.863, 0.3727, 0.7795], ["O", 0.4467, 0.5159, 0.6132], ["O", 0.9105, 0.2401, 0.4345], ["Sc", 0.0675, 0.2291, 0.5291], ["O", 0.4312, 0.1822, 0.9077], ["Al", 0.6579, 0.4281, 0.2994], ["O", 0.6317, 0.1207, 0.5058], ["O", 0.3305, 0.3568, 0.7296], ["Al", 0.2223, 0.2023, 0.242], ["O", 0.124, 0.2519, 0.3542], ["Al", 0.7268, 0.218, 0.1471], ["O", 0.5364, 0.7079, 0.2237], ["O", 0.4729, 0.1938, 0.6389], ["O", 0.6677, 0.217, 0.8549], ["O", 0.1174, 0.737, 0.1726], ["O", 0.2344, 0.6849, 0.8304], ["O", 0.581, 0.5128, 0.411], ["O", 0.4216, 0.9863, 0.0924], ["Al", 0.4576, 0.666, 0.5753], ["Al", 0.8029, 0.1283, 0.8618], ["Al", 0.971, 0.7503, 0.0898], ["Al", 0.9437, 0.5396, 0.2599], ["O", 0.2217, 0.8891, 0.0131], ["Al", 0.0634, 0.1589, 0.008], ["O", 0.1834, 0.8854, 0.737], ["O", 0.7952, 0.1037, 0.7057], ["Sc", 0.5993, 0.9196, 0.9114], ["O", 0.1486, 0.0722, 0.9126], ["O", 0.5435, 0.4776, 0.2044], ["O", 0.6693, 0.7915, 0.8209], ["Sc", 0.9215, 0.5401, 0.7225], ["Al", 0.0881, 0.546, 0.5352], ["O", 0.991, 0.915, 0.0795], ["O", 0.9743, 0.9753, 0.7981], ["Al", 0.7465, 0.6989, 0.9155], ["O", 0.3574, 0.1352, 0.2842], ["O", 0.8102, 0.4723, 0.3093]]}, "structure_after_r2scan": {"lattice_angstrom": [[10.895, 0.032, -0.128], [0.032, 11.385, -0.134], [-0.128, -0.134, 11.657]], "sites_fractional": [["O", 0.57, 0.1655, 0.1054], ["O", 0.4559, 0.6274, 0.8911], ["O", 0.897, 0.6667, 0.1851], ["O", 0.1218, 0.3068, 0.9863], ["O", 0.2108, 0.5495, 0.0376], ["O", 0.382, 0.7145, 0.0828], ["O", 0.5736, 0.8479, 0.063], ["Sc", 0.182, 0.9322, 0.1681], ["Sc", 0.6561, 0.2253, 0.6643], ["O", 0.8126, 0.5661, 0.8458], ["O", 0.6869, 0.2754, 0.29], ["O", 0.7165, 0.3256, 0.5222], ["O", 0.2895, 0.2956, 0.5072], ["O", 0.071, 0.4897, 0.8297], ["Al", 0.1973, 0.7362, 0.6978], ["O", 0.3491, 0.7472, 0.6498], ["Al", 0.5854, 0.9687, 0.5238], ["Al", 0.6763, 0.7888, 0.6792], ["Sc", 0.1183, 0.0519, 0.7134], ["Sc", 0.3844, 0.9193, 0.6887], ["O", 0.7968, 0.0746, 0.3496], ["Sc", 0.1953, 0.4476, 0.3282], ["Sc", 0.075, 0.8858, 0.9006], ["Al", 0.8791, 0.9621, 0.661], ["Sc", 0.7426, 0.3975, 0.8779], ["Sc", 0.6443, 0.4941, 0.5785], ["Al", 0.8387, 0.9667, 0.0791], ["O", 0.8222, 0.7927, 0.0171], ["O", 0.4241, 0.702, 0.4314], ["Al", 0.1636, 0.4111, 0.0883], ["Al", 0.3178, 0.4158, 0.5949], ["Al", 0.1121, 0.962, 0.4667], ["O", 0.426, 0.8865, 0.8627], ["O", 0.0589, 0.4634, 0.1909], ["Sc", 0.719, 0.733, 0.1583], ["Sc", 0.9673, 0.1298, 0.2911], ["Al", 0.4738, 0.8354, 0.1829], ["O", 0.5743, 0.9158, 0.6676], ["O", 0.0756, 0.651, 0.6445], ["O", 0.7183, 0.3206, 0.0401], ["Sc", 0.3214, 0.0288, 0.938], ["O", 0.2665, 0.3473, 0.1869], ["Al", 0.1315, 0.6015, 0.9128], ["O", 0.6745, 0.881, 0.4407], ["O", 0.2044, 0.0844, 0.5204], ["Al", 0.2517, 0.6592, 0.1528], ["O", 0.7837, 0.8954, 0.2029], ["O", 0.8197, 0.5374, 0.576], ["O", 0.8537, 0.1216, 0.1406], ["Sc", 0.3814, 0.144, 0.4874], ["Al", 0.4778, 0.5993, 0.3162], ["O", 0.601, 0.6698, 0.6155], ["Al", 0.7391, 0.1989, 0.4233], ["Al", 0.3561, 0.7548, 0.9295], ["O", 0.0978, 0.2212, 0.6939], ["O", 0.4199, 0.9548, 0.5004], ["O", 0.8228, 0.8241, 0.6515], ["O", 0.5228, 0.4034, 0.9441], ["Sc", 0.5118, 0.5556, 0.0468], ["O", 0.756, 0.0116, 0.9513], ["O", 0.0277, 0.7126, 0.9497], ["Al", 0.7019, 0.955, 0.3176], ["Al", 0.3407, 0.8356, 0.4149], ["O", 0.0785, 0.9923, 0.3212], ["O", 0.6793, 0.6102, 0.031], ["O", 0.027, 0.5435, 0.3906], ["O", 0.1163, 0.1318, 0.1509], ["Al", 0.5697, 0.2505, 0.9699], ["Al", 0.4657, 0.092, 0.1967], ["O", 0.6233, 0.4092, 0.7325], ["O", 0.3337, 0.8579, 0.2643], ["O", 0.3069, 0.0729, 0.749], ["O", 0.0009, 0.9943, 0.5711], ["O", 0.3122, 0.576, 0.2667], ["Sc", 0.4648, 0.4806, 0.798], ["O", 0.035, 0.4182, 0.5743], ["O", 0.9338, 0.1935, 0.9167], ["Al", 0.3784, 0.2127, 0.7643], ["O", 0.2419, 0.516, 0.4997], ["Sc", 0.0355, 0.3168, 0.8226], ["O", 0.1979, 0.8353, 0.4767], ["O", 0.5492, 0.9743, 0.2541], ["Sc", 0.8811, 0.414, 0.4689], ["O", 0.8718, 0.3639, 0.7626], ["O", 0.4417, 0.5114, 0.6185], ["O", 0.9157, 0.2371, 0.4384], ["Sc", 0.0999, 0.2432, 0.5213], ["O", 0.4352, 0.1805, 0.9045], ["Al", 0.652, 0.4305, 0.2974], ["O", 0.6143, 0.1193, 0.4938], ["O", 0.3266, 0.3621, 0.7418], ["Al", 0.2288, 0.2096, 0.2403], ["O", 0.1222, 0.2629, 0.3424], ["Al", 0.7225, 0.2175, 0.148], ["O", 0.5585, 0.7159, 0.2451], ["O", 0.4749, 0.1949, 0.6473], ["O", 0.6774, 0.2144, 0.8483], ["O", 0.1268, 0.7544, 0.1671], ["O", 0.2361, 0.6834, 0.8378], ["O", 0.5717, 0.5047, 0.412], ["O", 0.345, 0.0369, 0.1095], ["Al", 0.4475, 0.6582, 0.5716], ["Al", 0.8163, 0.109, 0.848], ["Al", 0.9789, 0.7582, 0.09], ["Al", 0.9416, 0.5437, 0.2587], ["O", 0.2384, 0.8696, 0.9878], ["Al", 0.0622, 0.1641, 0.0088], ["O", 0.1777, 0.8821, 0.7418], ["O", 0.782, 0.0879, 0.6939], ["Sc", 0.6084, 0.9066, 0.9164], ["O", 0.1432, 0.0675, 0.9154], ["O", 0.5408, 0.4887, 0.2035], ["O", 0.6709, 0.7708, 0.8299], ["Sc", 0.9268, 0.5323, 0.7186], ["Al", 0.0927, 0.5564, 0.5285], ["O", 0.0001, 0.9221, 0.0702], ["O", 0.9567, 0.9861, 0.7974], ["Al", 0.7575, 0.684, 0.9228], ["O", 0.3689, 0.1561, 0.3057], ["O", 0.8089, 0.4751, 0.3085]]}, "run_times": ["r²SCAN and HSE06 on the channel's crystal in our DFT code (8 atoms): 8 s on 16 vCPUs (Intel Xeon).", "melt and quench of the insulator on the channel with PET-MAD, 10 runs (285 atoms): 1,368 to 2,111 s each on 16 vCPUs (AMD EPYC).", "r²SCAN relaxation of the stack in our DFT code, 10 runs (381 atoms): 144 to 505 s each on 16 vCPUs (AMD EPYC, Intel Xeon).", "melt, quench and vibrations of the glass with PET-MAD, on its energy's gradient, 6 runs (120 atoms): 4,727 to 6,470 s each on 4 vCPUs (AMD EPYC).", "r²SCAN relaxation of the glass in our DFT code, 6 runs (120 atoms): 96 to 236 s each on 16 vCPUs (AMD EPYC, Intel Xeon).", "levels of the glass in our DFT code, once with HSE06 and twice with dielectric-dependent PBE0, 6 runs (120 atoms): 203 to 585 s each on 16 vCPUs (AMD EPYC, Intel Xeon)."]}